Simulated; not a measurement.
{"formula": "Ni2VSe4", "space_group": "C2/m", "property": "magnetic ground state among collinear orders", "method": {"name": "r²SCAN", "program": "dft", "known_error": "On metals of V to Ni other than oxides and halides in our tests, it told rightly whether a magnet has a net moment or is an antiferromagnet in 82 of 96, made strong magnets' net moments 14% too large on average, and gave moments to 13 of 22 that have no magnetic order. Its competing phases and elements may have used any of our builds. Put on one zero, their energies agreed within 0.13 meV per atom in nine of ten, but about one magnetic run in fifty ended in another state."}, "notes": ["The moments are spins alone, and a site's is that within a sphere whose radius is about 0.4 of its atom's shortest bond.", "A label such as Se2 counts that element's sites, in the structure's order.", "Plain r²SCAN's moments in the antiferromagnetic metals that we tested were about right where the measured ones are large, but 1 to 2 μB too high where those are about 2 μB or less. Plain r²SCAN also gives moments, small or large, to many metals that have no magnetic order.", "Without a U, r²SCAN can turn an insulating sulfide or selenide with moments into a metal, as r²SCAN did GaV₄S₈ in our tests, though most such metals had no gap in HSE06 either."], "caution": "Some of these results are doubtful; see the notes after them.", "values": {"magnetic_order": "antiferromagnetic", "kind_of_order_is_decided_in_this_method": true, "net_moment_μB_per_formula_unit": 0.0, "site_moments_μB": {"Ni": [0.99, -0.99], "V": [1.54, -1.54], "Se2": [0.13, -0.13]}, "list_of_orders": [{"order": "the ground state's order (spins opposed in all of the Ni–V pairs at 2.91 Å, all of the Ni–Ni pairs at 3.43 Å, none at 3.86 Å and all at 5.31 Å)", "energy_meV_per_magnetic_atom": -17.8}, {"order": "spins opposed in none of the Ni–V pairs at 2.91 Å, half of the Ni–Ni pairs at 3.43 Å, half at 3.86 Å and all at 5.31 Å", "energy_meV_per_magnetic_atom": -1.1}, {"order": "Ni opposed to V (spins opposed in all of the Ni–V pairs at 2.91 Å, none of the Ni–Ni pairs at 3.43 Å, none at 3.86 Å and none at 5.31 Å)", "energy_meV_per_magnetic_atom": 0}]}, "structure": {"cell": {"a": 12.76, "b": 3.533, "c": 6.365, "beta": 118.8}, "sites": [["Ni", "4i", 0.2582, 0, 0.2825], ["V", "2a", 0, 0, 0], ["Se", "4i", 0.124, 0, 0.4532], ["Se", "4i", 0.3661, 0, 0.0316]], "relaxed_in": "r²SCAN", "starting_structure": "a calculated one from the Alexandria database"}, "ground_state": {"method": "r²SCAN", "program": "dft", "energy_above_hull_meV_per_atom": 41}, "notes_on_the_results": {"notes": ["By their coarse meshes of k-points, the list's energies can be several meV off.", "Spins are opposed in all of the Ni–V pairs at 2.89 Å and in all of the Ni–Ni pairs at 3.37 Å. The spins form alternating (001) layers, 1.6 to 2.4 Å apart.", "This is the lowest state found from 15 collinear starts. The list's distances and energies, per Ni or V atom, are from rougher runs with fewer k-points, on the structure relaxed from parallel spins. With the two compared states relaxed and with the full k-points, this state lies 23 meV per Ni or V atom below the state that parallel spins led to. Some spins of a parallel start turned over by themselves, so there is no relaxed parallel state to compare with. The list leaves out further states, from +3.7 up."]}}